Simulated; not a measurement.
{"formula": "MgHgSi2P4", "space_group": "I-4", "property": "point defect", "of": {"defect": "Li on Mg's site"}, "method": {"name": "HSE06 supercell at one k-point, with the atoms held where r²SCAN left them after a search in PBEsol, and corrected for its size", "program": "VASP 6.6.1, with our DFT code for the band gap and the permittivities, and pydefect 0.10.1 for the correction"}, "notes": ["Charges from +3 to −1 were calculated, in a supercell of 48 atoms whose images lie 10.4 Å apart. There, at one mean-value k-point, away from Γ, VASP relaxed 16 defect structures with PBEsol, and then, with r²SCAN, the best at each charge that the defect held. A relaxation stops, often at its first step in the second functional, once it is predicted to gain under 4 meV more in the first or 8 meV in the second, and that gain is counted. One that runs out of steps may have up to 50 meV left. The size correction (after Kumagai and Oba) uses a static permittivity of 12.2 to 13.0 by axis.", "VASP then ran HSE06 on four of the defect's structures and on the perfect cell, with the atoms held. Those are the states that were stable in r²SCAN or might become so, and the hybrid hasn't tested any other charge. The valence-band top is the perfect cell's highest level, moved by r²SCAN's step from its k-point to the true top, and the gap of 2.2 eV is HSE06's by our DFT code. These values leave out spin–orbit coupling, which hardly changes the ground state's gap.", "Only the nearest neighbours are listed, so longer bonds may be left out.", "The remaining notes are on the crystal's structure and ground state.", "The gap in r²SCAN is typically 20 to 30% too narrow, by our tests."], "caution": "Some of these results are doubtful; see the notes after them.", "structure": {"cell": {"a": 5.675, "c": 10.427}, "sites": [["Mg", "2a", 0, 0, 0], ["Hg", "2c", 0, 0.5, 0.25], ["Si", "2b", 0, 0, 0.5], ["Si", "2d", 0, 0.5, 0.75], ["P", "8g", 0.2064, 0.7467, 0.6231]], "relaxed_in": "r²SCAN", "starting_structure": "a calculated one from the Open Quantum Materials Database"}, "values": {"host_band_gap_eV": 2.2, "stable_charges": [0, -1], "transition_levels": [{"charges": "0/-1", "above_valence_band_eV": null, "below_conduction_band_eV": null}]}, "ground_state": {"method": "r²SCAN", "program": "our DFT code", "energy_above_hull_meV_per_atom": 0, "magnetic_order": "none"}, "notes_on_the_results": {"notes": ["A carrier is widely spread in the hybrid. In so small a cell its exchange with itself and the size correction then make its level too deep, so that isn't settled. In our tests such acceptors came out 0.15 to 0.35 eV deeper than measured.", "As the Fermi level rises through the gap, the defect's charge goes from 0 to −1. (0/−1) isn't settled, and came out 0.30 eV above the valence-band top and 1.90 eV below the conduction-band bottom. No positive state was found to be stable in the gap (though the crossing (+1/0) lies only 0.27 eV inside the valence band).", "Counting from the valence-band top, the study from r²SCAN's energies, in the same gap, has (0/−1) at 0.14 eV.", "At a charge of −1, it has 4 P at 2.44 Å, where Mg had 4 P at 2.53 Å. At a charge of 0, with one unpaired electron and 43% of the atoms' spin on four P, it has 4 P at 2.43 to 2.47 Å, where Mg had 4 P at 2.53 Å.", "At a charge of 0 a carrier has a wide orbital, which in so small a cell gains up to 0.13 eV too much by exchange with itself, so it may be bound that much less."], "on_the_method": {"known_error": "Only two deep acceptors' levels were checked, which were 0.06 and 0.13 eV deeper than measured."}}, "run_times": {"this_property": ["Our DFT code, r²SCAN single point (8 atoms, 4×4×4 k-mesh): 7 s on 4 vCPUs (AMD EPYC).", "Our DFT code, HSE06 single point with band energies (8 atoms, 4×4×4 k-mesh, bands at 6 k-points): 59 s on 16 vCPUs (AMD EPYC).", "Our DFT code, r²SCAN single point with band energies (8 atoms, 5×5×5 k-mesh, bands at 4 k-points): 7 s on 4 vCPUs (AMD EPYC).", "Our DFT code, r²SCAN DFPT Γ-point phonons, permittivity and Born charges with their ground state (8 atoms, 5×5×5 k-mesh, further k-points of its own for the field's response): 32 s on 16 vCPUs (AMD EPYC).", "pydefect, finite-size charge corrections, 20 runs: 2 to 3 s each on 4 vCPUs, summing to 41 s.", "Its runs, timed or not, include those on the perfect crystal, and the semilocal search for the defect's structures."]}}